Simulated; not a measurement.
{"formula": "RbLiN2H4S2O6", "space_group": "P-1", "property": "refractive index and optical absorption", "method": {"name": "r²SCAN by independent particles, moved to HSE06's gap, without excitons, local fields, phonons or spin–orbit coupling", "program": "dft", "known_error": "In our tests on 54 crystals with direct gaps over 1.2 eV, it missed the refractive index measured below the gap by 3% on average, while Abbe numbers were about a quarter too high, and absorption near the edge was often only half the measured."}, "notes": ["The onsets share the error of HSE06's gap. In our tests on 19 crystals other than halides to which it gave over 6 eV, HSE06 missed the measured gap, mostly an edge of absorption, by 0.65 eV on average, and was usually too narrow.", "The remaining notes are on the crystal's structure and ground state.", "The gap in r²SCAN is typically 20 to 30% too narrow, by our tests."], "values": {"refractive_index_at_long_wavelengths": 1.54, "electronic_permittivity": 2.37, "refractive_index_at_589_nm": 1.55, "refractive_index_at_589_nm_by_polarisation": {"at 47° from a": 1.54, "at 15° from c": 1.56, "at 44° from a": 1.56}, "birefringence_at_long_wavelengths": 0.022, "birefringence_at_589_nm": 0.022, "abbe_number": 80, "onset_of_direct_absorption_at_1_per_μm_eV": 7.97, "onset_above_band_gap_eV": 0.76, "onset_of_direct_absorption_at_10_per_μm_eV": 9.14, "direct_absorption_at_589_nm_per_μm": 0, "efficiency_of_an_ideal_solar_cell_0.5_μm_thick_by_direct_absorption_percent": 0.0}, "structure": {"cell": {"a": 7.811, "b": 9.785, "c": 10.816, "alpha": 108.94, "beta": 92.8, "gamma": 98.53}, "sites": [["Rb", "2i", 0.2204, 0.4049, 0.3417], ["Rb", "2i", 0.236, 0.396, 0.8562], ["Li", "2i", 0.1072, 0.7738, 0.9492], ["Li", "2i", 0.1196, 0.7896, 0.4579], ["N", "2i", 0.1607, 0.0686, 0.8427], ["N", "2i", 0.3829, 0.8397, 0.2226], ["N", "2i", 0.3936, 0.8287, 0.733], ["N", "2i", 0.4415, 0.2148, 0.5394], ["H", "2i", 0.0308, 0.0272, 0.827], ["H", "2i", 0.2274, -0.005, 0.7833], ["H", "2i", 0.3095, 0.921, 0.2505], ["H", "2i", 0.4519, 0.851, 0.1473], ["H", "2i", 0.4375, 0.324, 0.5752], ["H", "2i", 0.4683, 0.8439, 0.662], ["H", "2i", 0.4676, 0.8391, 0.8174], ["H", "2i", 0.5026, 0.817, 0.389], ["S", "2i", 0.2347, 0.1067, 0.998], ["S", "2i", 0.2405, 0.1214, 0.4921], ["S", "2i", 0.2581, 0.6768, 0.1735], ["S", "2i", 0.2705, 0.6651, 0.6754], ["O", "2i", 0.1242, 0.2123, 0.5697], ["O", "2i", 0.1371, 0.2182, 0.0717], ["O", "2i", 0.1359, 0.6605, 0.0599], ["O", "2i", 0.1636, 0.6722, 0.286], ["O", "2i", 0.1599, 0.6682, 0.5635], ["O", "2i", 0.17, 0.6543, 0.7837], ["O", "2i", 0.2089, 0.1009, 0.3522], ["O", "2i", 0.2041, 0.9754, 0.0365], ["O", "2i", 0.245, 0.9853, 0.5186], ["O", "2i", 0.3768, 0.5721, 0.1414], ["O", "2i", 0.3772, 0.5503, 0.6359], ["O", "2i", 0.4195, 0.164, 0.0058]], "relaxed_in": "r²SCAN", "starting_structure": "a measured one from the Crystallography Open Database"}, "ground_state": {"method": "r²SCAN", "program": "dft", "energy_above_hull_meV_per_atom": 74, "magnetic_order": "none"}, "notes_on_the_results": {"notes": ["Every transition is moved up by 1.12 eV, which makes the least direct gap 7.26 eV, as in HSE06. The band gap in HSE06 is 7.21 eV, and without phonons nothing is absorbed between the two.", "The transition across r²SCAN's least direct gap, at Γ, is weak: its Kane energy 2|p|²/m is 0.05 eV, as a mean over polarisations. That is summed over the 2 transitions within about 0.03 eV of the lowest. The first transition at that point whose mean Kane energy is 1 eV or more lies 1.57 eV higher.", "Direct absorption that is under 1 per μm, but can still matter in a thick piece, begins at the least direct gap of 7.26 eV.", "Some polarisation reaches 1 per μm at 7.73 eV, and at 8.45 eV all of them do, a spread of 0.73 eV. The first polarisation lies at 16° from b and the last at 21° from a, 90° apart.", "Up to 14 eV, the mean ε₂, smoothed by 0.1 eV, has a peak of 2.9 at 11.1 eV."]}, "run_times": {"this_property": ["HSE06 single point with band energies (64 atoms, 8 k-points, bands at 4 k-points): 30 s on 32 vCPUs (AMD EPYC).", "r²SCAN single point with independent-particle optics (64 atoms, 30 k-points, 332 bands, k·p interpolation between the k-points): 80 s on 16 vCPUs (AMD EPYC).", "r²SCAN single point with independent-particle optics (64 atoms, 30 k-points, 1 k-point for the optics, 121 empty bands): 39 s on 16 vCPUs (AMD EPYC).", "Together these used 48 vCPU-minutes."]}}